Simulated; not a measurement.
{"formula": "BaY2O4", "space_group": "Cmcm", "property": "band gap under pressure", "method": {"name": "r²SCAN, from cells of slightly less and more volume with the shape and atoms relaxed, at 0 K", "program": "dft", "known_error": "In our tests of r²SCAN on nine mostly stiff crystals without moments, the gap's dE/d ln V was on average 1.0 eV from the measured one and its dE/dP 7 meV per GPa, though a soft crystal's error per GPa can be many times that."}, "notes": ["The remaining notes are on the crystal's structure and ground state.", "The gap in r²SCAN is typically 20 to 30% too narrow, by our tests."], "caution": "Some of these results are doubtful; see the notes after them.", "values": {"gap_slope_with_pressure_meV_per_GPa": -8.1, "gap_slope_with_log_volume_eV": 0.99, "least_direct_gap_slope_with_log_volume_eV": 0.94, "hydrostatic_bulk_modulus_GPa": 123}, "structure": {"cell": {"a": 3.429, "b": 11.31, "c": 11.411}, "sites": [["Ba", "4c", 0, 0.1124, 0.25], ["Y", "8f", 0, 0.3656, 0.0708], ["O", "4a", 0, 0, 0], ["O", "4c", 0, 0.44, 0.25], ["O", "8f", 0, 0.261, 0.6022]], "relaxed_in": "r²SCAN", "starting_structure": "a calculated one from the Alexandria database"}, "ground_state": {"method": "r²SCAN", "program": "dft", "energy_above_hull_meV_per_atom": 44, "band_gap_eV": 3.43, "magnetic_order": "none"}, "notes_on_the_results": {"notes": ["With 2% less and more volume (steps of 0.02 in ln V), and the shape and atoms relaxed, the pressure changes by +2.58 and −2.34 GPa, which is a bulk modulus of 123 GPa. Each 1% of volume changes a by 0.33%, b by 0.32% and c by 0.35%.", "The r²SCAN gap changes by −20 meV when squeezed and by +19 meV when stretched, so dE/d ln V is 0.99 eV and dE/dP is −8.1 meV per GPa.", "The least direct gap changes by −19 meV when squeezed and by +18 meV when stretched, so its dE/d ln V is 0.94 eV and its dE/dP is −7.6 meV per GPa.", "A slope of under 1 eV in the volume is within the method's error, so even its sign is unsure.", "The remaining notes are on the crystal's structure and ground state.", "The crystal lies 44 meV per atom above another structure of this formula, one from the Materials Project in space group Pnma."]}, "run_times": {"this_property": ["r²SCAN relaxation in a fixed cell, 6 runs (14 atoms, 192 k-points): from 9 s (1 step) to 17 s (4 steps) on 16 vCPUs, summing to 76 s.", "r²SCAN single point with band energies, 3 runs (14 atoms, 48 k-points, bands at 31 k-points): 12 to 13 s each on 4 vCPUs (AMD EPYC), summing to 37 s.", "Together these used 23 vCPU-minutes."]}}